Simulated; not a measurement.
{"formula": "LaCeO2Br2", "space_group": "P4mm", "property": "Bader charges", "method": {"name": "r²SCAN+rVV10, with Bader's analysis of the density", "program": "our DFT code", "known_error": "In our tests on over 100 crystals, our DFT code's and VASP's mean charges of an element differed by 0.01 e in the median, and by about 0.3 e at most, in perchlorates, where our DFT code's match a calculation with all the electrons."}, "notes": ["A Bader charge is not an oxidation state: in a salt it's usually smaller, and in an alloy it also counts how the atoms share the space.", "Our own script averages the atoms' charges, and gives any maximum of the density on a bond between two like atoms of a non-metal or metalloid to those atoms.", "The remaining notes are on the crystal's structure and ground state.", "r²SCAN leaves the 4f electron of trivalent Ce at the Fermi level, which can make an insulator a metal. A partly filled 4f shell has several states in r²SCAN, and a calculation can end in one that is up to 0.1 eV per atom above the lowest.", "Beside the open 4f shell of trivalent Ce, Eu or Yb, the gap in r²SCAN+rVV10 usually opens at the 4f levels, and was 4 to 8 times too narrow in our tests on five oxides.", "r²SCAN+rVV10 can choose the wrong magnetic order, or give one to a crystal that really has none."], "caution": "The crystal's structure or ground state is in some doubt; see the notes after the results.", "structure": {"cell": {"a": 4.122, "c": 7.399}, "sites": [["La", "1a", 0, 0, 0], ["Ce", "1b", 0.5, 0.5, 0.321], ["O", "2c", 0.5, 0, 0.1637], ["Br", "1a", 0, 0, 0.5226], ["Br", "1b", 0.5, 0.5, 0.7992]], "relaxed_in": "r²SCAN+rVV10", "starting_structure": "a calculated one from the Open Quantum Materials Database"}, "values": {"mean_charges_e": {"La": 2.09, "Ce": 2.07, "O": -1.34, "Br": -0.75}, "mean_basin_volumes_Å3": {"La": 19.2, "Ce": 18.7, "O": 12.8, "Br": 31.1}}, "ground_state": {"method": "r²SCAN+rVV10", "program": "our DFT code", "energy_above_hull_meV_per_atom": 1, "magnetic_order": "antiferromagnetic"}, "notes_on_the_results": {"notes": ["The remaining notes are on the crystal's structure and ground state.", "The crystal's strongest bonds, judged by their lengths, formed layers before its relaxation, and now form a three-dimensional network."]}, "run_times": {"this_property": ["Our DFT code, r²SCAN+rVV10 single point with Bader charges (12 atoms, 160 k-points, spin-polarised): 33 s on 16 vCPUs (Intel Xeon)."]}}